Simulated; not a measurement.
{"material": "amorphous SiO₂/largely crystalline HfO₂ with an oxide layer of 75% V and 25% Lu", "family": "dipole layers between amorphous silica and largely crystalline hafnia", "design": {"dopant": "Lu", "codopant": "V", "share": 75}, "added_cations_1e14_per_cm2": {"Lu": 1.81, "V": 5.44}, "method": "Learned potentials made this structure. NEP89 quenched the two films, and PET-MAD relaxed them, and then, with every mass set to 25 u, melted the middle of the stack at 5000 K, held it at 3200 K for 4.5 ps, cooled it to 1400 K in 9 ps and then to 100 K, and relaxed it. r²SCAN at 500 eV (PAW, Γ point, dipole correction) then relaxed it for up to 12 steps, towards 0.12 eV/Å. Atoms tagged 0 stayed where the potentials put them, and those tagged 2 moved as one body. The undoped stacks' and crystalline oxides' values were calculated beforehand in the DFT code, with the same PAW files. A threshold shift is the vacuum step of a blank, which is the same stack with a layer of HfO₂, less this stack's.", "check_against_measurements": "This method missed its check: for six elements, differences between mean shifts were 0.32 V off, where 0.25 was allowed and predicting no change gives 0.44. That supports a large change's direction, and not its size. The other quantities are unchecked. No measured shift was compared for Lu. No measured shift was compared for V.", "limits": "There is no silicon channel, gate metal or fixed charge, and the layer was put at the interface by hand. The potentials have no explicit long-range electrostatics. PET-MAD's energies favour large dipoles more than r²SCAN's do, so it probably exaggerates differences between layers. The slab's free faces can set its gap. The melt's height is fixed by an assumed volume for each oxide, which the added thickness mostly repeats.", "note": "This is one small glass. Its step scatters from glass to glass by 0.6 to 1.2 V, depending on the layer, so only the mean of many is a prediction. A state's shares are as the DFT code divides it among the atoms, and another division would give other shares.", "zero_of_the_shifts": "The blank only adds HfO₂ to HfO₂, which should shift nothing, yet its vacuum step lies 0.26 ± 0.05 V from that of the stack with no layer, for an unknown cause. So the zero of these shifts is unsure by about that much, and those from the blank were mostly more negative than the measured ones. This layer's mean shift is negative from the blank and positive from the stack with no layer, so the calculation doesn't show which way it moves a threshold.", "threshold_shift_of_all_cells_V": {"mean": -0.112, "standard_error": 0.066, "cells": 127, "mean_from_the_stack_with_no_layer": 0.15}, "r2SCAN": {"vacuum_step_hafnia_less_silica_eV": 0.228, "slab_gap_eV": 1.329, "highest_filled_state_shares": {"O": 0.95, "Si": 0.0, "Hf": 0.05, "V": 0.0, "Lu": 0.0}, "lowest_empty_state_shares": {"O": 0.27, "Si": 0.01, "Hf": 0.01, "V": 0.7, "Lu": 0.0}, "threshold_shift_V": -1.399, "largest_force_left_eV_per_angstrom": 0.102, "dopants": {"Lu": {"effective_coordination_number": 4.87, "oxygen_bond_angstrom": 2.195, "share_of_its_oxygens_on_Si": 0.25, "share_of_its_oxygens_on_Hf": 0.67}, "V": {"effective_coordination_number": 3.59, "oxygen_bond_angstrom": 1.706, "share_of_its_oxygens_on_Si": 0.17, "share_of_its_oxygens_on_Hf": 0.62}}, "Si_O_Si_bridges": 44, "oxygens_on_one_Si": 8, "O_O_bonds": 0}, "structure_from_the_learned_potentials": {"cell_angstrom": [10.5, 10.5, 30.0], "elements": "O O O O O Si Si O O O O O O O Si O O Si O O O Si Si Si Si O O Si O O O Si O Si O O O O O O O Si O O O Si O Si O O Si Si O O Si O Si O O Si Si O O O Si O Si O O Si O Si Hf Hf Hf Hf Hf O O O O Hf O O Hf O Hf Hf Hf O O O O Hf O Hf O O O O O O O O O O O O O O O Hf Hf O Hf O Hf O O O Hf O Hf O O O O Hf O Hf O Hf Hf Hf O O O O O O O O O Hf O V O O O V O V O O O O O O V V O Lu O O O Lu O O V O", "tags": "11101111001111100001111010001011000001101101100001000001001011000110000121212121212221212211122211122221221121121221221211112211111121221221221111111111111111111111111111", "positions_angstrom": [[1.553, 2.301, 11.085], [2.545, 7.942, 10.766], [2.318, 4.595, 10.123], [6.349, 4.383, 5.902], [6.861, 9.131, 9.155], [3.604, 7.756, 11.973], [3.44, 5.068, 13.446], [4.895, 6.976, 11.445], [3.03, 7.819, 6.254], [0.044, 4.913, 8.632], [0.046, 0.449, 9.847], [8.304, 2.356, 12.329], [7.888, 0.466, 10.677], [7.057, 5.747, 12.164], [1.23, 10.149, 13.742], [4.617, 9.996, 6.422], [5.6, 1.878, 5.908], [1.66, 4.864, 8.688], [2.139, 3.711, 7.656], [1.93, 7.41, 16.022], [7.173, 8.394, 11.594], [6.583, 5.383, 13.681], [2.492, 9.026, 9.558], [7.954, 4.515, 6.166], [6.493, 6.942, 11.229], [3.749, 8.804, 8.603], [10.024, 2.492, 7.588], [2.183, 3.877, 6.035], [6.545, 2.673, 10.193], [4.959, 3.397, 7.981], [0.538, 0.306, 12.376], [7.964, 2.122, 10.787], [3.728, 3.622, 5.605], [8.817, 10.15, 6.302], [9.662, 0.844, 5.57], [1.021, 2.878, 5.44], [1.15, 9.013, 8.601], [7.288, 4.098, 14.318], [6.659, 6.591, 9.65], [2.187, 6.271, 8.093], [3.124, 3.874, 12.424], [2.827, 3.292, 10.936], [5.723, 0.973, 8.381], [9.282, 8.734, 10.14], [2.496, 10.428, 10.41], [6.803, 7.678, 8.453], [1.872, 5.429, 5.627], [10.202, 9.527, 9.084], [5.679, 7.827, 7.284], [4.212, 9.681, 15.418], [5.149, 3.364, 6.354], [10.038, 2.383, 5.96], [9.385, 9.998, 7.803], [8.171, 4.303, 7.781], [5.798, 0.552, 6.798], [4.017, 2.483, 10.196], [9.48, 3.697, 8.529], [8.848, 3.365, 5.42], [8.33, 1.463, 15.266], [4.233, 8.568, 7.089], [7.793, 9.387, 10.451], [9.077, 2.968, 9.918], [7.244, 10.468, 6.419], [8.555, 5.945, 5.649], [9.135, 7.288, 6.369], [4.996, 4.99, 13.721], [5.319, 2.361, 9.187], [8.223, 7.359, 7.728], [0.26, 7.228, 6.546], [1.817, 6.752, 6.582], [8.934, 8.699, 5.567], [1.189, 0.754, 10.908], [0.898, 1.314, 24.144], [2.631, 2.815, 19.11], [3.492, 3.064, 23.059], [7.964, 10.039, 19.208], [8.741, 6.564, 23.036], [3.619, 3.057, 20.869], [2.376, 4.813, 22.764], [3.836, 10.086, 20.92], [7.621, 4.815, 22.751], [6.669, 2.359, 15.052], [4.863, 3.068, 24.532], [7.305, 10.058, 24.569], [6.157, 1.312, 24.155], [3.628, 4.691, 18.842], [3.493, 6.566, 23.056], [5.253, 1.184, 20.46], [8.739, 10.064, 23.035], [2.05, 3.062, 24.58], [6.994, 8.24, 19.106], [9.551, 5.775, 18.706], [6.382, 10.04, 20.665], [6.158, 4.814, 24.152], [10.107, 3.064, 24.511], [0.902, 4.812, 24.146], [8.69, 6.288, 20.93], [0.281, 2.198, 16.767], [6.718, 6.763, 14.51], [4.902, 1.32, 22.574], [4.903, 8.314, 22.572], [7.306, 6.564, 24.567], [2.048, 6.564, 24.573], [2.572, 0.548, 13.878], [7.622, 8.313, 22.748], [10.15, 1.317, 22.554], [6.111, 3.037, 20.305], [1.604, 1.065, 19.836], [10.15, 8.318, 22.556], [9.486, 0.878, 18.608], [3.959, 8.389, 18.936], [6.159, 8.312, 24.151], [4.994, 4.756, 20.389], [7.306, 3.065, 24.569], [0.902, 8.315, 24.144], [3.621, 6.675, 20.882], [3.491, 10.067, 23.055], [4.862, 10.067, 24.527], [0.817, 3.425, 19.636], [2.047, 10.065, 24.576], [10.351, 0.116, 16.937], [1.079, 6.222, 20.808], [10.11, 4.862, 20.441], [6.366, 8.698, 16.366], [10.108, 6.565, 24.51], [4.862, 6.566, 24.532], [7.81, 6.569, 17.039], [2.772, 10.03, 19.031], [1.797, 6.604, 18.309], [3.014, 5.542, 17.059], [2.578, 5.226, 14.827], [7.62, 6.355, 19.213], [8.739, 3.065, 23.036], [10.227, 1.492, 20.396], [2.374, 1.316, 22.761], [10.15, 4.812, 22.558], [6.785, 1.174, 18.841], [2.377, 8.318, 22.763], [4.9, 4.819, 22.573], [9.04, 10.317, 20.838], [10.106, 10.07, 24.509], [7.621, 1.314, 22.758], [1.627, 10.097, 17.386], [5.254, 8.327, 20.463], [0.098, 0.008, 14.824], [6.833, 3.005, 18.392], [6.005, 2.826, 16.832], [4.786, 6.345, 16.65], [2.898, 6.574, 12.925], [4.213, 10.373, 14.014], [1.496, 8.704, 20.014], [1.074, 3.449, 16.022], [1.525, 8.58, 13.586], [8.351, 3.242, 18.072], [5.375, 1.183, 14.018], [2.678, 3.433, 16.91], [10.441, 6.679, 14.654], [6.07, 6.451, 20.63], [1.53, 6.992, 14.486], [6.362, 7.124, 16.221], [3.978, 1.238, 18.824], [10.103, 6.918, 17.056], [0.605, 4.967, 16.582], [9.084, 3.105, 20.912], [0.692, 3.211, 14.366], [9.71, 1.846, 13.753], [4.138, 9.084, 12.719], [9.37, 8.978, 17.568], [2.137, 7.158, 19.939], [6.372, 4.81, 18.751]]}, "structure_after_r2SCAN": {"cell_angstrom": [10.5, 10.5, 30.0], "elements": "O O O O O Si Si O O O O O O O Si O O Si O O O Si Si Si Si O O Si O O O Si O Si O O O O O O O Si O O O Si O Si O O Si Si O O Si O Si O O Si Si O O O Si O Si O O Si O Si Hf Hf Hf Hf Hf O O O O Hf O O Hf O Hf Hf Hf O O O O Hf O Hf O O O O O O O O O O O O O O O Hf Hf O Hf O Hf O O O Hf O Hf O O O O Hf O Hf O Hf Hf Hf O O O O O O O O O Hf O V O O O V O V O O O O O O V V O Lu O O O Lu O O V O", "tags": "11101111001111100001111010001011000001101101100001000001001011000110000121212121212221212211122211122221221121121221221211112211111121221221221111111111111111111111111111", "positions_angstrom": [[1.551, 2.292, 11.036], [2.553, 7.91, 10.747], [2.326, 4.592, 10.115], [6.349, 4.383, 5.902], [6.86, 9.124, 9.159], [3.618, 7.69, 11.947], [3.453, 5.02, 13.433], [4.905, 6.914, 11.401], [3.03, 7.819, 6.254], [0.044, 4.913, 8.632], [0.042, 0.444, 9.846], [8.342, 2.326, 12.319], [7.883, 0.439, 10.683], [7.072, 5.678, 12.129], [1.237, 10.092, 13.728], [4.617, 9.996, 6.422], [5.6, 1.878, 5.908], [1.66, 4.864, 8.688], [2.139, 3.711, 7.656], [1.98, 7.393, 15.969], [7.178, 8.341, 11.581], [6.601, 5.311, 13.653], [2.49, 9.013, 9.562], [7.954, 4.515, 6.166], [6.505, 6.885, 11.213], [3.749, 8.804, 8.603], [10.024, 2.492, 7.588], [2.183, 3.877, 6.035], [6.554, 2.646, 10.198], [4.959, 3.397, 7.981], [0.572, 0.293, 12.369], [7.979, 2.096, 10.789], [3.728, 3.622, 5.605], [8.817, 10.15, 6.302], [9.662, 0.844, 5.57], [1.021, 2.878, 5.44], [1.15, 9.013, 8.601], [7.297, 4.027, 14.302], [6.673, 6.568, 9.624], [2.187, 6.271, 8.093], [3.12, 3.829, 12.412], [2.824, 3.28, 10.922], [5.723, 0.973, 8.381], [9.282, 8.72, 10.127], [2.499, 10.412, 10.406], [6.803, 7.678, 8.453], [1.872, 5.429, 5.627], [10.202, 9.527, 9.084], [5.679, 7.827, 7.284], [4.144, 9.473, 15.424], [5.149, 3.364, 6.354], [10.038, 2.383, 5.96], [9.385, 9.998, 7.803], [8.171, 4.303, 7.781], [5.798, 0.552, 6.798], [4.019, 2.478, 10.182], [9.48, 3.697, 8.529], [8.848, 3.365, 5.42], [8.313, 1.4, 15.288], [4.233, 8.568, 7.089], [7.793, 9.36, 10.462], [9.076, 2.952, 9.905], [7.244, 10.468, 6.419], [8.555, 5.945, 5.649], [9.135, 7.288, 6.369], [5.014, 4.926, 13.67], [5.324, 2.358, 9.191], [8.223, 7.359, 7.728], [0.26, 7.228, 6.546], [1.817, 6.752, 6.582], [8.934, 8.699, 5.567], [1.195, 0.742, 10.902], [0.884, 1.224, 24.122], [2.62, 2.723, 19.106], [3.478, 2.975, 23.038], [7.939, 9.964, 19.21], [8.726, 6.474, 23.014], [3.609, 2.975, 20.84], [2.362, 4.723, 22.742], [3.825, 10.007, 20.888], [7.607, 4.725, 22.73], [6.662, 2.295, 15.07], [4.849, 2.979, 24.511], [7.291, 9.969, 24.548], [6.143, 1.223, 24.134], [3.621, 4.617, 18.812], [3.479, 6.476, 23.035], [5.233, 1.106, 20.45], [8.724, 9.974, 23.013], [2.035, 2.972, 24.559], [6.979, 8.166, 19.082], [9.528, 5.674, 18.68], [6.37, 9.964, 20.655], [6.143, 4.724, 24.131], [10.093, 2.974, 24.489], [0.888, 4.722, 24.124], [8.671, 6.188, 20.902], [0.251, 2.133, 16.718], [6.726, 6.703, 14.465], [4.888, 1.231, 22.552], [4.889, 8.225, 22.551], [7.292, 6.474, 24.545], [2.034, 6.475, 24.551], [2.602, 0.456, 13.891], [7.608, 8.224, 22.727], [10.135, 1.228, 22.533], [6.107, 2.958, 20.296], [1.595, 0.986, 19.827], [10.136, 8.228, 22.534], [9.469, 0.776, 18.59], [3.944, 8.31, 18.912], [6.145, 8.222, 24.129], [4.981, 4.679, 20.374], [7.291, 2.976, 24.547], [0.887, 8.225, 24.122], [3.603, 6.595, 20.85], [3.476, 9.978, 23.034], [4.847, 9.978, 24.506], [0.806, 3.338, 19.607], [2.033, 9.975, 24.555], [10.329, 0.035, 16.928], [1.076, 6.121, 20.754], [10.091, 4.766, 20.421], [6.358, 8.626, 16.338], [10.094, 6.476, 24.489], [4.848, 6.476, 24.511], [7.787, 6.483, 17.009], [2.762, 9.951, 19.012], [1.792, 6.544, 18.255], [3.028, 5.463, 17.053], [2.602, 5.174, 14.811], [7.601, 6.282, 19.204], [8.725, 2.975, 23.014], [10.213, 1.408, 20.386], [2.36, 1.227, 22.739], [10.136, 4.723, 22.536], [6.766, 1.101, 18.836], [2.363, 8.228, 22.741], [4.886, 4.729, 22.551], [9.023, 10.233, 20.82], [10.092, 9.98, 24.488], [7.607, 1.224, 22.736], [1.619, 10.072, 17.361], [5.238, 8.25, 20.451], [0.104, -0.041, 14.803], [6.832, 2.928, 18.41], [6.008, 2.767, 16.832], [4.796, 6.263, 16.609], [2.913, 6.514, 12.892], [4.217, 10.232, 14.055], [1.484, 8.622, 19.984], [1.102, 3.363, 16.003], [1.496, 8.524, 13.534], [8.362, 3.156, 18.112], [5.394, 1.019, 14.121], [2.688, 3.338, 16.869], [10.463, 6.602, 14.638], [6.05, 6.374, 20.609], [1.545, 6.944, 14.465], [6.36, 7.052, 16.179], [3.967, 1.158, 18.798], [10.074, 6.802, 17.038], [0.646, 4.893, 16.55], [9.07, 3.01, 20.889], [0.751, 3.136, 14.334], [9.713, 1.8, 13.796], [4.156, 9.002, 12.71], [9.4, 8.864, 17.497], [2.13, 7.077, 19.902], [6.367, 4.726, 18.745]]}, "run_times": ["melt and quench of 2 cells with the learned potential PET-MAD, 64 runs (170 atoms): 2,165 to 5,495 s each on 4 vCPUs (AMD EPYC, Intel Xeon).", "r²SCAN relaxation, 128 runs (170 atoms): 115 to 897 s each on 16 vCPUs (AMD EPYC, Intel Xeon).", "HSE06 single point, 4 runs (170 atoms): 672 to 1,406 s each on 16 vCPUs (AMD EPYC, Intel Xeon)."]}